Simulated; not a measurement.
{"formula": "Y2InCl7", "space_group": "Pnma", "property": "infrared spectrum", "method": {"name": "r²SCAN+rVV10, from the harmonic vibrations at Γ and the Born charges, with the response to a field in r²SCAN", "program": "dft", "known_error": "In our tests of r²SCAN on 200 measured infrared and Raman lines of 41 crystals, half of the frequencies were within 1.6% and nine in ten within 7%, soft ones worst, but no intensity was compared with a measurement."}, "notes": ["By symmetry, the optical modes are 17Ag + 13B1g + 17B2g + 13B3g, seen in Raman spectra alone; 16B1u + 12B2u + 16B3u, seen in infrared spectra alone; and 13Au, seen in neither.", "Only a few kinds of bond are examined in naming a mode's motion, so it may also stretch others.", "The lines are at their harmonic, transverse frequencies, and a negative one is imaginary. Stability away from Γ wasn't calculated. Intensities are areas, averaged over directions and for a mole of the formula as it's written. A relative one has the largest as 100, and is null where symmetry forbids the line. Brackets give the direction of the field that is absorbed. Only the main shares of the kinetic energy are given.", "The remaining notes are on the crystal's structure and ground state.", "The gap of a halide in r²SCAN+rVV10 is typically 25 to 35% too narrow, by our tests."], "caution": "Some of these results are doubtful; see the notes after them.", "values": {"infrared_active_lines": 44, "strongest_line_cm-1": 232, "its_intensity_km_per_mol": 507, "total_intensity_km_per_mol": 2000, "highest_polar_longitudinal_frequency_cm-1": 299, "lines": [{"frequency_cm-1": -18, "symmetry": "B1g", "relative_intensity": null, "raman_active": true, "kinetic_energy": "In 50%, Cl 38%"}, {"frequency_cm-1": -8, "symmetry": "B2u (∥ b)", "relative_intensity": 14, "raman_active": false, "kinetic_energy": "In 76%, Cl 16%"}, {"frequency_cm-1": -6, "symmetry": "B3g", "relative_intensity": null, "raman_active": true, "kinetic_energy": "In 43%, Cl 36%, Y 21%"}, {"frequency_cm-1": -2, "symmetry": "Au", "relative_intensity": null, "raman_active": false, "kinetic_energy": "In 94%"}, {"frequency_cm-1": 19, "symmetry": "B3g", "relative_intensity": null, "raman_active": true, "kinetic_energy": "In 52%, Cl 31%, Y 16%"}, {"frequency_cm-1": 23, "symmetry": "Ag", "relative_intensity": null, "raman_active": true, "kinetic_energy": "In 92%"}, {"frequency_cm-1": 23, "symmetry": "B1g", "relative_intensity": null, "raman_active": true, "kinetic_energy": "Cl 42%, In 42%, Y 15%"}, {"frequency_cm-1": 25, "symmetry": "B3u (∥ a)", "relative_intensity": 0, "raman_active": false, "kinetic_energy": "In 95%"}, {"frequency_cm-1": 25, "symmetry": "Au", "relative_intensity": null, "raman_active": false, "kinetic_energy": "Cl 74%, Y 26%"}, {"frequency_cm-1": 27, "symmetry": "B1u (∥ c)", "relative_intensity": 7, "raman_active": false, "kinetic_energy": "In 78%"}, {"frequency_cm-1": 30, "symmetry": "B2g", "relative_intensity": null, "raman_active": true, "kinetic_energy": "In 98%"}, {"frequency_cm-1": 31, "symmetry": "Au", "relative_intensity": null, "raman_active": false, "kinetic_energy": "Cl 93%"}, {"frequency_cm-1": 36, "symmetry": "Ag", "relative_intensity": null, "raman_active": true, "kinetic_energy": "In 87%"}, {"frequency_cm-1": 37, "symmetry": "B1g", "relative_intensity": null, "raman_active": true, "kinetic_energy": "Cl 93%"}, {"frequency_cm-1": 39, "symmetry": "Ag", "relative_intensity": null, "raman_active": true, "kinetic_energy": "Cl 47%, Y 42%"}, {"frequency_cm-1": 39, "symmetry": "B3u (∥ a)", "relative_intensity": 10, "raman_active": false, "kinetic_energy": "In 82%"}, {"frequency_cm-1": 41, "symmetry": "B2u (∥ b)", "relative_intensity": 0, "raman_active": false, "kinetic_energy": "Cl 99%"}, {"frequency_cm-1": 44, "symmetry": "B2g", "relative_intensity": null, "raman_active": true, "kinetic_energy": "In 95%"}, {"frequency_cm-1": 45, "symmetry": "B3g", "relative_intensity": null, "raman_active": true, "kinetic_energy": "Cl 97%"}, {"frequency_cm-1": 49, "symmetry": "B3g", "relative_intensity": null, "raman_active": true, "kinetic_energy": "Cl 96%"}, {"frequency_cm-1": 49, "symmetry": "B2u (∥ b)", "relative_intensity": 0, "raman_active": false, "kinetic_energy": "Cl 99%"}, {"frequency_cm-1": 50, "symmetry": "B1u (∥ c)", "relative_intensity": 0, "raman_active": false, "kinetic_energy": "In 39%, Cl 33%, Y 28%"}, {"frequency_cm-1": 54, "symmetry": "Au", "relative_intensity": null, "raman_active": false, "kinetic_energy": "Cl 98%"}, {"frequency_cm-1": 56, "symmetry": "B1u (∥ c)", "relative_intensity": 0, "raman_active": false, "kinetic_energy": "Cl 47%, Y 28%, In 25%"}, {"frequency_cm-1": 58, "symmetry": "B1u (∥ c)", "relative_intensity": 0, "raman_active": false, "kinetic_energy": "In 34%, Cl 34%, Y 32%"}, {"frequency_cm-1": 61, "symmetry": "B1g", "relative_intensity": null, "raman_active": true, "kinetic_energy": "Cl 97%"}, {"frequency_cm-1": 63, "symmetry": "Ag", "relative_intensity": null, "raman_active": true, "kinetic_energy": "Cl 62%, Y 38%"}, {"frequency_cm-1": 63, "symmetry": "B2g", "relative_intensity": null, "raman_active": true, "kinetic_energy": "Cl 55%, Y 44%"}, {"frequency_cm-1": 74, "symmetry": "Ag", "relative_intensity": null, "raman_active": true, "kinetic_energy": "Cl 48%, Y 44%"}, {"frequency_cm-1": 79, "symmetry": "B2u (∥ b)", "relative_intensity": 2, "raman_active": false, "kinetic_energy": "Cl 97%"}, {"frequency_cm-1": 87, "symmetry": "B3g", "relative_intensity": null, "raman_active": true, "kinetic_energy": "Cl 97%"}, {"frequency_cm-1": 89, "symmetry": "B3u (∥ a)", "relative_intensity": 0, "raman_active": false, "kinetic_energy": "Cl 76%, Y 24%"}, {"frequency_cm-1": 91, "symmetry": "Au", "relative_intensity": null, "raman_active": false, "kinetic_energy": "Cl 79%, Y 21%"}, {"frequency_cm-1": 91, "symmetry": "B1g", "relative_intensity": null, "raman_active": true, "kinetic_energy": "Cl 81%, Y 18%"}, {"frequency_cm-1": 94, "symmetry": "B2g", "relative_intensity": null, "raman_active": true, "kinetic_energy": "Y 62%, Cl 38%"}, {"frequency_cm-1": 99, "symmetry": "B3u (∥ a)", "relative_intensity": 0, "raman_active": false, "kinetic_energy": "Y 70%, Cl 30%"}, {"frequency_cm-1": 101, "symmetry": "B2g", "relative_intensity": null, "raman_active": true, "kinetic_energy": "Cl 54%, Y 44%"}, {"frequency_cm-1": 102, "symmetry": "Au", "relative_intensity": null, "raman_active": false, "kinetic_energy": "Cl 59%, Y 41%"}, {"frequency_cm-1": 106, "symmetry": "B1g", "relative_intensity": null, "raman_active": true, "kinetic_energy": "Cl 58%, Y 42%"}, {"frequency_cm-1": 112, "symmetry": "B3u (∥ a)", "relative_intensity": 0, "raman_active": false, "kinetic_energy": "Cl 50%, Y 50%"}, {"frequency_cm-1": 118, "symmetry": "B3u (∥ a)", "relative_intensity": 3, "raman_active": false, "kinetic_energy": "Cl 90%"}, {"frequency_cm-1": 120, "symmetry": "B2g", "relative_intensity": null, "raman_active": true, "kinetic_energy": "Cl 62%, Y 38%"}, {"frequency_cm-1": 120, "symmetry": "Ag", "relative_intensity": null, "raman_active": true, "kinetic_energy": "Cl 87%"}, {"frequency_cm-1": 124, "symmetry": "B2g", "relative_intensity": null, "raman_active": true, "kinetic_energy": "Cl 84%, Y 16%"}, {"frequency_cm-1": 124, "symmetry": "B1u (∥ c)", "relative_intensity": 0, "raman_active": false, "kinetic_energy": "Cl 79%, Y 21%"}, {"frequency_cm-1": 127, "symmetry": "B3u (∥ a)", "relative_intensity": 0, "raman_active": false, "kinetic_energy": "Cl 64%, Y 35%"}, {"frequency_cm-1": 127, "symmetry": "B2g", "relative_intensity": null, "raman_active": true, "kinetic_energy": "Cl 77%, Y 22%"}, {"frequency_cm-1": 131, "symmetry": "Ag", "relative_intensity": null, "raman_active": true, "kinetic_energy": "Cl 73%, Y 27%"}, {"frequency_cm-1": 138, "symmetry": "B1u (∥ c)", "relative_intensity": 8, "raman_active": false, "kinetic_energy": "Cl 84%, Y 15%"}, {"frequency_cm-1": 139, "symmetry": "B2u (∥ b)", "relative_intensity": 0, "raman_active": false, "kinetic_energy": "Y 61%, Cl 38%"}, {"frequency_cm-1": 142, "symmetry": "B3g", "relative_intensity": null, "raman_active": true, "kinetic_energy": "Y 59%, Cl 41%"}, {"frequency_cm-1": 145, "symmetry": "B1u (∥ c)", "relative_intensity": 37, "raman_active": false, "kinetic_energy": "Cl 74%, Y 26%"}, {"frequency_cm-1": 147, "symmetry": "Au", "relative_intensity": null, "raman_active": false, "kinetic_energy": "Cl 73%, Y 27%"}, {"frequency_cm-1": 148, "symmetry": "B2u (∥ b)", "relative_intensity": 18, "raman_active": false, "kinetic_energy": "Cl 83%, Y 17%"}, {"frequency_cm-1": 150, "symmetry": "Ag", "relative_intensity": null, "raman_active": true, "kinetic_energy": "Cl 75%, Y 25%"}, {"frequency_cm-1": 150, "symmetry": "B3g", "relative_intensity": null, "raman_active": true, "kinetic_energy": "Cl 83%, Y 17%"}, {"frequency_cm-1": 153, "symmetry": "B1g", "relative_intensity": null, "raman_active": true, "kinetic_energy": "Cl 72%, Y 27%"}, {"frequency_cm-1": 160, "symmetry": "Au", "relative_intensity": null, "raman_active": false, "kinetic_energy": "Cl 99%"}, {"frequency_cm-1": 162, "symmetry": "B2g", "relative_intensity": null, "raman_active": true, "kinetic_energy": "Cl 63%, Y 37%"}, {"frequency_cm-1": 166, "symmetry": "B2u (∥ b)", "relative_intensity": 3, "raman_active": false, "kinetic_energy": "Cl 97%"}, {"frequency_cm-1": 167, "symmetry": "B1u (∥ c)", "relative_intensity": 0, "raman_active": false, "kinetic_energy": "Y 66%, Cl 33%"}, {"frequency_cm-1": 167, "symmetry": "B3u (∥ a)", "relative_intensity": 0, "raman_active": false, "kinetic_energy": "Cl 71%, Y 29%"}, {"frequency_cm-1": 167, "symmetry": "Ag", "relative_intensity": null, "raman_active": true, "kinetic_energy": "Y 69%, Cl 31%"}, {"frequency_cm-1": 172, "symmetry": "B2u (∥ b)", "relative_intensity": 0, "raman_active": false, "kinetic_energy": "Cl 90%", "motion": "stretches Y–Cl"}, {"frequency_cm-1": 173, "symmetry": "B3g", "relative_intensity": null, "raman_active": true, "kinetic_energy": "Cl 91%", "motion": "stretches Y–Cl"}, {"frequency_cm-1": 177, "symmetry": "Ag", "relative_intensity": null, "raman_active": true, "kinetic_energy": "Cl 93%", "motion": "stretches Y–Cl"}, {"frequency_cm-1": 177, "symmetry": "B3u (∥ a)", "relative_intensity": 1, "raman_active": false, "kinetic_energy": "Cl 96%"}, {"frequency_cm-1": 178, "symmetry": "B1g", "relative_intensity": null, "raman_active": true, "kinetic_energy": "Cl 99%", "motion": "stretches Y–Cl"}, {"frequency_cm-1": 178, "symmetry": "B2g", "relative_intensity": null, "raman_active": true, "kinetic_energy": "Cl 98%"}, {"frequency_cm-1": 179, "symmetry": "B1u (∥ c)", "relative_intensity": 14, "raman_active": false, "kinetic_energy": "Cl 91%", "motion": "stretches Y–Cl"}, {"frequency_cm-1": 181, "symmetry": "Au", "relative_intensity": null, "raman_active": false, "kinetic_energy": "Cl 97%", "motion": "stretches Y–Cl"}, {"frequency_cm-1": 185, "symmetry": "B1g", "relative_intensity": null, "raman_active": true, "kinetic_energy": "Cl 99%", "motion": "stretches Y–Cl"}, {"frequency_cm-1": 186, "symmetry": "B3g", "relative_intensity": null, "raman_active": true, "kinetic_energy": "Cl 92%", "motion": "stretches Y–Cl"}, {"frequency_cm-1": 193, "symmetry": "Au", "relative_intensity": null, "raman_active": false, "kinetic_energy": "Cl 97%", "motion": "stretches Y–Cl"}, {"frequency_cm-1": 196, "symmetry": "B2u (∥ b)", "relative_intensity": 8, "raman_active": false, "kinetic_energy": "Cl 99%", "motion": "stretches Y–Cl"}, {"frequency_cm-1": 196, "symmetry": "B1g", "relative_intensity": null, "raman_active": true, "kinetic_energy": "Cl 97%", "motion": "stretches Y–Cl"}, {"frequency_cm-1": 198, "symmetry": "B3g", "relative_intensity": null, "raman_active": true, "kinetic_energy": "Cl 98%", "motion": "stretches Y–Cl"}, {"frequency_cm-1": 199, "symmetry": "B2g", "relative_intensity": null, "raman_active": true, "kinetic_energy": "Cl 98%", "motion": "stretches Y–Cl"}, {"frequency_cm-1": 200, "symmetry": "B3u (∥ a)", "relative_intensity": 0, "raman_active": false, "kinetic_energy": "Cl 96%", "motion": "stretches Y–Cl"}, {"frequency_cm-1": 208, "symmetry": "B2u (∥ b)", "relative_intensity": 0, "raman_active": false, "kinetic_energy": "Cl 100%", "motion": "stretches Y–Cl"}, {"frequency_cm-1": 208, "symmetry": "B3g", "relative_intensity": null, "raman_active": true, "kinetic_energy": "Cl 100%", "motion": "stretches Y–Cl"}, {"frequency_cm-1": 209, "symmetry": "B1u (∥ c)", "relative_intensity": 38, "raman_active": false, "kinetic_energy": "Cl 83%, Y 17%", "motion": "stretches Y–Cl"}, {"frequency_cm-1": 210, "symmetry": "Ag", "relative_intensity": null, "raman_active": true, "kinetic_energy": "Cl 88%", "motion": "stretches Y–Cl"}, {"frequency_cm-1": 218, "symmetry": "Ag", "relative_intensity": null, "raman_active": true, "kinetic_energy": "Cl 80%, Y 20%", "motion": "stretches Y–Cl"}, {"frequency_cm-1": 218, "symmetry": "Au", "relative_intensity": null, "raman_active": false, "kinetic_energy": "Cl 93%", "motion": "stretches Y–Cl"}, {"frequency_cm-1": 219, "symmetry": "B1g", "relative_intensity": null, "raman_active": true, "kinetic_energy": "Cl 84%, Y 16%", "motion": "stretches Y–Cl"}, {"frequency_cm-1": 220, "symmetry": "B1u (∥ c)", "relative_intensity": 35, "raman_active": false, "kinetic_energy": "Cl 77%, Y 23%", "motion": "stretches Y–Cl"}, {"frequency_cm-1": 227, "symmetry": "Au", "relative_intensity": null, "raman_active": false, "kinetic_energy": "Cl 77%, Y 23%", "motion": "stretches Y–Cl"}, {"frequency_cm-1": 230, "symmetry": "B1g", "relative_intensity": null, "raman_active": true, "kinetic_energy": "Cl 81%, Y 19%", "motion": "stretches Y–Cl"}, {"frequency_cm-1": 232, "symmetry": "B3g", "relative_intensity": null, "raman_active": true, "kinetic_energy": "Cl 62%, Y 38%", "motion": "stretches Y–Cl"}, {"frequency_cm-1": 232, "symmetry": "B2u (∥ b)", "relative_intensity": 100, "raman_active": false, "kinetic_energy": "Cl 62%, Y 38%", "motion": "stretches Y–Cl"}, {"frequency_cm-1": 239, "symmetry": "B1u (∥ c)", "relative_intensity": 5, "raman_active": false, "kinetic_energy": "Cl 63%, Y 37%", "motion": "stretches Y–Cl"}, {"frequency_cm-1": 243, "symmetry": "B3u (∥ a)", "relative_intensity": 0, "raman_active": false, "kinetic_energy": "Cl 80%, Y 20%", "motion": "stretches Y–Cl"}, {"frequency_cm-1": 244, "symmetry": "B1u (∥ c)", "relative_intensity": 0, "raman_active": false, "kinetic_energy": "Cl 84%, Y 16%", "motion": "stretches Y–Cl"}, {"frequency_cm-1": 244, "symmetry": "B2u (∥ b)", "relative_intensity": 4, "raman_active": false, "kinetic_energy": "Cl 73%, Y 27%", "motion": "stretches Y–Cl"}, {"frequency_cm-1": 244, "symmetry": "Ag", "relative_intensity": null, "raman_active": true, "kinetic_energy": "Cl 74%, Y 26%", "motion": "stretches Y–Cl"}, {"frequency_cm-1": 245, "symmetry": "B3u (∥ a)", "relative_intensity": 0, "raman_active": false, "kinetic_energy": "Cl 86%", "motion": "stretches Y–Cl"}, {"frequency_cm-1": 250, "symmetry": "B2g", "relative_intensity": null, "raman_active": true, "kinetic_energy": "Cl 92%", "motion": "stretches Y–Cl"}, {"frequency_cm-1": 250, "symmetry": "B3u (∥ a)", "relative_intensity": 60, "raman_active": false, "kinetic_energy": "Cl 54%, Y 46%", "motion": "stretches Y–Cl"}, {"frequency_cm-1": 252, "symmetry": "Ag", "relative_intensity": null, "raman_active": true, "kinetic_energy": "Cl 71%, Y 29%", "motion": "stretches Y–Cl"}, {"frequency_cm-1": 253, "symmetry": "Au", "relative_intensity": null, "raman_active": false, "kinetic_energy": "Cl 55%, Y 45%", "motion": "stretches Y–Cl"}, {"frequency_cm-1": 253, "symmetry": "B2g", "relative_intensity": null, "raman_active": true, "kinetic_energy": "Cl 85%, Y 15%", "motion": "stretches Y–Cl"}, {"frequency_cm-1": 254, "symmetry": "B1u (∥ c)", "relative_intensity": 1, "raman_active": false, "kinetic_energy": "Cl 84%, Y 16%", "motion": "stretches Y–Cl"}, {"frequency_cm-1": 258, "symmetry": "B3g", "relative_intensity": null, "raman_active": true, "kinetic_energy": "Cl 77%, Y 23%", "motion": "stretches Y–Cl"}, {"frequency_cm-1": 259, "symmetry": "B2g", "relative_intensity": null, "raman_active": true, "kinetic_energy": "Cl 71%, Y 28%", "motion": "stretches Y–Cl"}, {"frequency_cm-1": 260, "symmetry": "B3u (∥ a)", "relative_intensity": 18, "raman_active": false, "kinetic_energy": "Cl 76%, Y 24%", "motion": "stretches Y–Cl"}, {"frequency_cm-1": 263, "symmetry": "Ag", "relative_intensity": null, "raman_active": true, "kinetic_energy": "Cl 88%", "motion": "stretches Y–Cl"}, {"frequency_cm-1": 267, "symmetry": "B1g", "relative_intensity": null, "raman_active": true, "kinetic_energy": "Cl 60%, Y 39%", "motion": "stretches Y–Cl"}, {"frequency_cm-1": 268, "symmetry": "B3u (∥ a)", "relative_intensity": 0, "raman_active": false, "kinetic_energy": "Cl 97%", "motion": "stretches Y–Cl"}, {"frequency_cm-1": 269, "symmetry": "B2g", "relative_intensity": null, "raman_active": true, "kinetic_energy": "Cl 93%", "motion": "stretches Y–Cl"}, {"frequency_cm-1": 271, "symmetry": "Ag", "relative_intensity": null, "raman_active": true, "kinetic_energy": "Cl 81%, Y 19%", "motion": "stretches Y–Cl"}, {"frequency_cm-1": 272, "symmetry": "B1u (∥ c)", "relative_intensity": 0, "raman_active": false, "kinetic_energy": "Cl 81%, Y 19%", "motion": "stretches Y–Cl"}, {"frequency_cm-1": 276, "symmetry": "Ag", "relative_intensity": null, "raman_active": true, "kinetic_energy": "Cl 95%", "motion": "stretches Y–Cl"}, {"frequency_cm-1": 277, "symmetry": "B1u (∥ c)", "relative_intensity": 3, "raman_active": false, "kinetic_energy": "Cl 94%", "motion": "stretches Y–Cl"}, {"frequency_cm-1": 283, "symmetry": "B2g", "relative_intensity": null, "raman_active": true, "kinetic_energy": "Cl 74%, Y 25%", "motion": "stretches Y–Cl"}, {"frequency_cm-1": 294, "symmetry": "B3u (∥ a)", "relative_intensity": 0, "raman_active": false, "kinetic_energy": "Cl 69%, Y 31%", "motion": "stretches Y–Cl"}, {"frequency_cm-1": 301, "symmetry": "B2g", "relative_intensity": null, "raman_active": true, "kinetic_energy": "Cl 53%, Y 47%", "motion": "stretches Y–Cl"}]}, "structure": {"cell": {"a": 12.439, "b": 6.867, "c": 12.61}, "sites": [["Y", "4c", 0.2336, 0.25, 0.0337], ["Y", "4c", 0.2488, 0.25, 0.3354], ["In", "4c", 0.039, 0.25, 0.6987], ["Cl", "4c", 0.4005, 0.25, 0.1812], ["Cl", "8d", 0.1113, 0.0098, 0.9139], ["Cl", "8d", 0.1268, 0.0084, 0.4539], ["Cl", "8d", 0.1696, 0.0026, 0.1871]], "relaxed_in": "r²SCAN+rVV10", "starting_structure": "a measured one from the Crystallography Open Database"}, "ground_state": {"method": "r²SCAN+rVV10", "program": "dft", "energy_above_hull_meV_per_atom": 0, "magnetic_order": "none"}, "notes_on_the_results": {"notes": ["The Born charges, as means over directions and each element's atoms, are 3.53 for Y, 2.03 for In and −1.30 for Cl. A line's dipole needn't follow from the mean Born charges, since their principal values run from −1.80 to −0.68 for Cl.", "The lowest vibration at Γ, at 18i cm⁻¹, is too near zero to tell whether the crystal would distort."]}, "run_times": {"this_property": ["r²SCAN+rVV10 finite-difference Γ-point phonons with their ground state (40 atoms, 8 k-points): 6.5 min on 16 vCPUs (Intel Xeon).", "r²SCAN DFPT permittivity and Born charges with their ground state (40 atoms, 8 k-points, further k-points of its own for the field's response): 72 s on 16 vCPUs (AMD EPYC).", "Together these used 2.1 vCPU-hours."]}}